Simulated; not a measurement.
{"property": "core-level binding energies and their shifts (XPS)", "surface": "bare NiSi(010), in the setting Pnma, whose b is the shortest axis", "species": "C4F8 (octafluorocyclobutane), after a reaction on the surface. It is split into C4F6 (with no bond to the surface) and 2 × F (bonded to the surface's Si). Within the adsorbate 2 C–F bonds opened.", "structure_from": "r²SCAN+rVV10 in our DFT code relaxed it, after a search with a learned potential. That search was for the whole adsorbate and met this product on the way, so other products may lie lower, and the barrier to it wasn't calculated. In that functional it lies at -4.18 eV from the clean slab and the free adsorbate.", "series": ["Core levels of the products of the adsorption of the fluorocarbons on bare NiSi(010), in the setting Pnma, whose b is the shortest axis, changing the carbon frame", "Core levels of the products of the adsorption of C4F8 on bare silicides and aluminides, changing the compound"], "slab": "The slab was cut from the bulk crystal, with 5 atomic layers. The lowest 2 are held at the bulk's places. Here its cell has 40 Ni, 40 Si, 8 F and 4 C in all, on 1.13 nm², which makes 0.89 of the added species per nm². This five-layer slab takes a (1×2) distortion of up to 0.5 Å, which is calculated and not a measured one, and an adsorbate can change it. The clean face is metastable, as a rearranged form of a slab of 80 atoms lies about 0.1 eV lower in r²SCAN+rVV10.", "definition": "A binding energy is the energy that takes one electron out of that atom's core shell, with the other electrons relaxed and the nuclei held, as in the main line of an X-ray photoelectron spectrum (XPS). It counts from the Fermi level. For a shift from a gas, the clean face's work function is added. A shift is this line less the other, so that a positive one is a higher binding energy. Its initial-state part is the change in the depth of the shell's Kohn–Sham level without a hole, and its final-state part is the rest, which is negative where the hole is better screened. Satellites, multiplets and vibrations are left out.", "method": "Plane-wave PAW DFT in VASP 6.6.1, in r²SCAN, RPBE and PBEsol, all on that one structure, with a cutoff of 450 eV, real-space projectors, Gaussian smearing of 0.15 eV, a shifted 3×3 mesh, and the Coulomb kernel cut off across the vacuum. The PAW files are Ni, Si_GW, F and C. Each energy is the difference of two self-consistent total energies, with and without the hole (ΔSCF). The hole is spherical and has no spin, and the rest of the core is frozen. The runs have no spin. The electron goes to the Fermi level. Our own classical correction, for a charge and its mirror image with the calculated dipole, takes out the repulsion of the hole's periodic images. Charges are Bader's, from critic2, and count the hole's own. They're only a rough guide to a shift, since a hole makes its atom's basin swell, and the border between two atoms of one element moves easily. So a species' gain of Bader electrons overstates what the hole draws from the slab, most of all where its atom is bonded to the surface. A bond here is a distance within about 0.4 Å of the sum of two covalent radii.", "scale": "The calculation gives only differences, so each functional is made to match one measured line of each element, which no shift depends on: F 1s at 694.31 eV in HF gas (as given by Beach, 1985); C 1s at 290.84 eV in CH4 gas (as given by Wang and Chong, 2025); Si 2p3/2 at 107.1 eV in SiH4 gas (our estimate from the 107.3 eV that Ozaki et al., 2016 give for Si 2p, which we take for the doublet's centre); Ni 2p3/2 at 852.8 eV from the Fermi level in NiAl (as given by Hsu et al., 1988).", "known_errors": "Our lab check was on faces of metals, clean and with atoms or small molecules. r²SCAN missed 19 measured shifts of the substrate's own top atoms by 0.07 eV on average, or 20% of their mean size (RPBE by 0.06 eV and PBEsol by 0.06 eV), and by 0.1 at most, and had the right sign in 15 of the 15 of 0.2 eV or more. It missed 34 binding energies by 0.20 eV on average, or 0.05% (RPBE by 0.26 eV and PBEsol by 0.27 eV), and by 0.7 at most. In a change of those from one species or surface to another it missed by 0.29 eV, or 23% of the changes' mean size. That met our own marks. It had no case like this one, with such a species on this sort of substrate, so these values' errors may be larger. The scale of Ni is set in a metallic crystal, and carries over to other materials less well. On such scales r²SCAN's binding energies of gases were off from measurements by -0.1 to +0.1 eV for Sn, -1.2 to -0.3 eV for Ti, -1.1 to -0.3 eV for Cr, +0.3 to +0.4 eV for Fe and +0.2 to +0.9 eV for Co (at most 0.3%), and no other element was tested. A distance between such a line and another element's has that error too, and shifts between like compounds should be surer. On the molecules by which we chose the PAW files, r²SCAN's shifts differed on average from those of all-electron PySCF, whose whole core relaxes, by 0.03 eV for F (3%; 8 molecules; 0.01 eV in the final-state part alone), 0.05 eV for C (1%; 10 molecules; 0.03 eV in the final-state part alone), 0.18 eV for Si (7%; 6 molecules; 0.11 eV in the final-state part alone) and 0.08 eV for Ni (8%; 3 molecules; 0.23 eV in the final-state part alone). In tests on Al, Cu or Ru, a line moved by 0.02 eV on average and 0.07 at most with the holes twice as far apart, at the same coverage (6 holes, in PBEsol); by 0.01 eV on average and 0.02 at most with a finer k-mesh (6 holes, in PBEsol); by 0.04 eV on average and 0.14 at most with a cutoff of 600 eV and exact projectors (6 holes, in r²SCAN). At the top of a tall species the holes' distance moved one by 0.11 eV. No thicker slab of a metal was tested. No shift of a surface species from a free molecule was checked against measurements, and such a one also has the error of the face's vacuum level. The lines are for this coverage, and include the field of the species in the other cells. In three PBEsol tests outside metals, a quarter of the coverage moved a line by 0.14 to 0.37 eV, or 14 to 27% of the species' change to the vacuum level. A line also depends on its structure: bonds 0.02 Å shorter moved one molecule's Hf 4f by 0.22 eV.", "substrate": {"about": "Its own lines are of a hole in a supercell of 96 atoms of the bulk crystal, at the slab's calculated lattice. The scales' crystals have lattices of their own, so even a pure metal's line can differ a little from the one that sets its scale.", "binding_energy_eV": {"Ni 2p3/2": {"r²SCAN": 853.74, "RPBE": 853.68, "PBEsol": 853.66}, "Si 2p3/2": {"r²SCAN": 99.57, "RPBE": 99.68, "PBEsol": 99.77}}, "clean_face's_work_function_eV": {"r²SCAN": 4.72, "RPBE": 4.54, "PBEsol": 4.73}, "work_function_with_the_species_in_r²SCAN_eV": 4.91}, "lines": [{"line": "F 1s", "atom": "F1", "which_is": "F, bonded to Si of the surface", "atoms_like_it_with_itself": 2, "bond_lengths_ang": {"surface Si": [1.61]}, "height_over_the_clean_face's_outermost_heavy_atom_ang": 1.6, "binding_energy_eV": {"r²SCAN": 685.03, "RPBE": 684.98, "PBEsol": 685.03}, "shifts": [{"from": "free C4F8's F bonded to C", "eV": {"r²SCAN": -4.98, "RPBE": -4.98, "PBEsol": -4.93}, "initial-state_part_in_r²SCAN_eV": -2.05, "final-state_part_in_r²SCAN_eV": -2.93}], "in_r²SCAN": {"bader_charge_without_and_with_the_hole_e": [-0.86, -0.08], "species'_gain_of_bader_electrons_with_the_hole": 0.26, "correction_for_the_hole's_images_already_included_eV": -0.02}}, {"line": "C 1s", "atom": "C2", "which_is": "C in C4F6 (which has no bond to the surface), bonded to F and 2 C", "atoms_like_it_with_itself": 2, "bond_lengths_ang": {"F": [1.3], "C": [1.34, 1.5]}, "height_over_the_clean_face's_outermost_heavy_atom_ang": 3.3, "doubt": "The hole draws much of an electron from the slab, although its species has no bond to the surface. That state may be weak in a spectrum, whose main line would then lie higher.", "binding_energy_eV": {"r²SCAN": 287.53, "RPBE": 287.32, "PBEsol": 287.43}, "shifts": [{"from": "free C4F8's C bonded to 2 F and 2 C", "eV": {"r²SCAN": -4.85, "RPBE": -4.88, "PBEsol": -4.81}, "initial-state_part_in_r²SCAN_eV": -1.98, "final-state_part_in_r²SCAN_eV": -2.87}], "in_r²SCAN": {"bader_charge_without_and_with_the_hole_e": [0.64, -0.42], "species'_gain_of_bader_electrons_with_the_hole": 0.76, "correction_for_the_hole's_images_already_included_eV": -0.03}}, {"line": "F 1s", "atom": "F3", "which_is": "F in C4F6 (which has no bond to the surface), bonded to C", "atoms_like_it_with_itself": 4, "bond_lengths_ang": {"C": [1.34]}, "height_over_the_clean_face's_outermost_heavy_atom_ang": 4.7, "doubt": "The hole draws much of an electron from the slab, although its species has no bond to the surface. That state may be weak in a spectrum, whose main line would then lie higher.", "binding_energy_eV": {"r²SCAN": 688.02, "RPBE": 687.87, "PBEsol": 687.86}, "shifts": [{"from": "free C4F8's F bonded to C", "eV": {"r²SCAN": -1.98, "RPBE": -2.08, "PBEsol": -2.1}, "initial-state_part_in_r²SCAN_eV": -0.46, "final-state_part_in_r²SCAN_eV": -1.52}], "in_r²SCAN": {"bader_charge_without_and_with_the_hole_e": [-0.65, 0.03], "species'_gain_of_bader_electrons_with_the_hole": 0.51, "range_of_the_like_atoms'_initial-state_shifts_from_this_one_eV": [-0.06, 0.15], "correction_for_the_hole's_images_already_included_eV": -0.23}}, {"line": "F 1s", "atom": "F4", "which_is": "F in C4F6 (which has no bond to the surface), bonded to C", "atoms_like_it_with_itself": 2, "bond_lengths_ang": {"C": [1.3]}, "height_over_the_clean_face's_outermost_heavy_atom_ang": 3.2, "doubt": "The hole draws much of an electron from the slab, although its species has no bond to the surface. That state may be weak in a spectrum, whose main line would then lie higher.", "binding_energy_eV": {"r²SCAN": 688.38, "RPBE": 688.26, "PBEsol": 688.25}, "shifts": [{"from": "free C4F8's F bonded to C", "eV": {"r²SCAN": -1.63, "RPBE": -1.69, "PBEsol": -1.7}, "initial-state_part_in_r²SCAN_eV": 0.4, "final-state_part_in_r²SCAN_eV": -2.03}], "in_r²SCAN": {"bader_charge_without_and_with_the_hole_e": [-0.66, 0.02], "species'_gain_of_bader_electrons_with_the_hole": 0.48, "correction_for_the_hole's_images_already_included_eV": -0.09}}, {"line": "C 1s", "atom": "C5", "which_is": "C in C4F6 (which has no bond to the surface), bonded to 2 F and 2 C", "atoms_like_it_with_itself": 2, "bond_lengths_ang": {"F": [1.34, 1.36], "C": [1.5, 1.57]}, "height_over_the_clean_face's_outermost_heavy_atom_ang": 3.6, "doubt": "The hole draws much of an electron from the slab, although its species has no bond to the surface. That state may be weak in a spectrum, whose main line would then lie higher.", "binding_energy_eV": {"r²SCAN": 290.53, "RPBE": 290.25, "PBEsol": 290.27}, "shifts": [{"from": "free C4F8's C bonded to 2 F and 2 C", "eV": {"r²SCAN": -1.85, "RPBE": -1.95, "PBEsol": -1.97}, "initial-state_part_in_r²SCAN_eV": -0.12, "final-state_part_in_r²SCAN_eV": -1.73}], "in_r²SCAN": {"bader_charge_without_and_with_the_hole_e": [1.29, 0.25], "species'_gain_of_bader_electrons_with_the_hole": 0.52, "correction_for_the_hole's_images_already_included_eV": -0.11}}, {"line": "Si 2p3/2", "atom": "Si6", "which_is": "surface Si bonded to 4 Ni and Si, and to F of the species", "atoms_like_it_with_itself": 2, "bond_lengths_ang": {"Ni": [2.26, 2.39, 2.42, 2.44], "Si": [2.48], "species F": [1.61]}, "height_over_the_clean_face's_outermost_heavy_atom_ang": 0.1, "binding_energy_eV": {"r²SCAN": 100.04, "RPBE": 100.08, "PBEsol": 100.17}, "shifts": [{"from": "the substrate's own line", "eV": {"r²SCAN": 0.47, "RPBE": 0.41, "PBEsol": 0.4}, "initial-state_part_in_r²SCAN_eV": 0.18, "final-state_part_in_r²SCAN_eV": 0.29}], "in_r²SCAN": {"bader_charge_without_and_with_the_hole_e": [1.06, 0.41], "correction_for_the_hole's_images_already_included_eV": 0.0}}], "agreement_of_the_functionals": {"shifts_whose_sign_they_agree_on": 6, "shifts_whose_sign_they_disagree_on": 0, "their_mean_span": "0.08 eV, or 3% of the shifts' mean size"}, "clean_face's_top_atoms'_binding_energies_in_r²SCAN_eV": ["Si bonded to 4 Ni and Si, 0.0 Å deep: 98.99", "Si bonded to 5 Ni, 0.0 Å deep: 99.49", "Si bonded to 6 Ni and Si, 1.7 Å deep: 99.35"], "structure": {"about": "In Å, with z along the outward normal. The atoms with lines are numbered, and the rest of the species and the slab's nearest atoms follow.", "cell_ang": [[10.179, 0.0, 0.0], [0.0, 11.095, 0.0], [0.0, 0.0, 22.0]], "atoms": ["F1 0.00 0.00 0.00", "C2 -6.84 4.33 1.78", "F3 -5.10 3.38 3.18", "F4 -6.75 5.63 1.68", "C5 -6.96 2.26 2.00", "Si6 -0.38 -0.60 -1.44", "F -2.61 1.47 0.05", "C -5.78 3.30 2.02", "F -4.85 3.12 1.04", "F -7.15 1.59 3.15", "F -6.87 1.33 1.01", "C -7.84 3.44 1.75", "F -9.14 3.51 1.58", "Si -2.91 2.04 -1.41", "Ni -2.07 -2.10 -1.57", "Ni -1.94 0.43 -2.93", "Ni 0.49 -2.85 -1.69", "Ni 0.58 1.02 -2.99", "Si 1.50 -1.18 -2.96", "Ni -4.60 3.58 -1.50", "Si 2.15 2.15 -1.69", "Si -1.09 -3.06 -3.27", "Ni 0.45 3.56 -1.57", "Si -0.35 -0.10 -4.77", "Ni -2.05 4.29 -1.69", "Ni -4.48 1.01 -2.88", "Ni 3.07 4.30 -1.71", "Si -5.46 -0.65 -1.56", "Si -3.54 -1.20 -2.99", "Si -1.06 2.63 -2.96", "Si 4.85 5.81 -1.60"]}, "run_times": ["the ground state of a slab in VASP, in PBEsol and then RPBE and then r²SCAN (92 atoms): 1,878 s on 16 vCPUs (AMD EPYC).", "a core hole of a slab in VASP, in PBEsol and then RPBE and then r²SCAN, 6 runs (92 atoms): 1,594 to 2,580 s each on 16 vCPUs (AMD EPYC, Intel Xeon)."]}